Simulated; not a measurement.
{"formula": "RbNb3VCl11", "space_group": "Pnma", "property": "a calculation that gave no result", "of": {"calculation": "magnetocrystalline anisotropy", "settings": {"functional": "r2SCAN", "self-consistent": false}}, "method": {"name": "magnetocrystalline anisotropy, for the crystal as relaxed in r²SCAN+U (U = 1 eV on V)", "program": "dft"}, "notes": ["The remaining notes are on the crystal's structure and ground state.", "In our tests on five chlorides and bromides, the gap in r²SCAN with a U was up to 1.5 eV too narrow.", "r²SCAN+U can choose the wrong magnetic order, or give one to a crystal that really has none."], "structure": {"cell": {"a": 13.083, "b": 6.845, "c": 17.281}, "sites": [["Rb", "4c", 0.0087, 0.25, 0.2373], ["Nb", "4c", 0.3097, 0.25, 0.853], ["Nb", "8d", 0.2474, 0.5447, 0.4865], ["V", "4c", 0.3182, 0.25, 0.6629], ["Cl", "4c", 0.1381, 0.25, 0.91], ["Cl", "4c", 0.1723, 0.25, 0.5697], ["Cl", "4c", 0.3248, 0.25, 0.4157], ["Cl", "4c", 0.3439, 0.25, 0.0794], ["Cl", "4c", 0.4626, 0.25, 0.7546], ["Cl", "8d", 0.086, 0.5027, 0.4168], ["Cl", "8d", 0.1059, 0.0051, 0.0792], ["Cl", "8d", 0.2423, 0.0084, 0.7546]], "relaxed_in": "r²SCAN+U (U = 1 eV on V)", "starting_structure": "a measured one from the Crystallography Open Database"}, "ground_state": {"method": "r²SCAN+U", "program": "dft", "energy_above_hull_meV_per_atom": 0, "magnetic_order": "antiferromagnetic"}, "notes_on_the_results": {"notes": ["The anisotropy is not settled, since the spins' response to spin–orbit coupling comes out unstable. An unstable response may be the method's fault, or the calculated collinear order may be no minimum."]}, "run_times": {"this_calculation": ["r²SCAN single point with force-theorem magnetic anisotropy, stopped by an error, 3 runs (128 atoms, 8 k-points, spin-polarised): 37 to 67 min each on 32 vCPUs (Intel Xeon), summing to 2.6 h."]}}